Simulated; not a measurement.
{"material": "amorphous SiO₂/largely crystalline HfO₂ with an oxide layer of 50% Po and 50% Th", "family": "dipole layers between amorphous silica and largely crystalline hafnia", "design": {"dopant": "Th", "codopant": "Po", "share": 50}, "added_cations_1e14_per_cm2": {"Po": 3.63, "Th": 3.63}, "method": "Learned potentials made this structure. NEP89 quenched the two films, and PET-MAD relaxed them, and then, with every mass set to 25 u, melted the middle of the stack at 5000 K, held it at 3200 K for 4.5 ps, cooled it to 1400 K in 9 ps and then to 100 K, and relaxed it. r²SCAN at 500 eV (PAW, Γ point, dipole correction) then relaxed it for up to 12 steps, towards 0.12 eV/Å. Atoms tagged 0 stayed where the potentials put them, and those tagged 2 moved as one body. The undoped stacks' and crystalline oxides' values were calculated beforehand in the DFT code, with the same PAW files. A threshold shift is the vacuum step of a blank, which is the same stack with a layer of HfO₂, less this stack's.", "check_against_measurements": "This method missed its check: for six elements, differences between mean shifts were 0.32 V off, where 0.25 was allowed and predicting no change gives 0.44. That supports a large change's direction, and not its size. The other quantities are unchecked. No measured shift was compared for Po. No measured shift was compared for Th.", "limits": "There is no silicon channel, gate metal or fixed charge, and the layer was put at the interface by hand. The potentials have no explicit long-range electrostatics. PET-MAD's energies favour large dipoles more than r²SCAN's do, so it probably exaggerates differences between layers. The slab's free faces can set its gap. The melt's height is fixed by an assumed volume for each oxide, which the added thickness mostly repeats.", "note": "This is one small glass. Its step scatters from glass to glass by 0.6 to 1.2 V, depending on the layer, so only the mean of many is a prediction. A state's shares are as the DFT code divides it among the atoms, and another division would give other shares.", "zero_of_the_shifts": "The blank only adds HfO₂ to HfO₂, which should shift nothing, yet its vacuum step lies 0.26 ± 0.05 V from that of the stack with no layer, for an unknown cause. So the zero of these shifts is unsure by about that much, and those from the blank were mostly more negative than the measured ones.", "threshold_shift_of_all_cells_V": {"mean": -0.834, "standard_error": 0.07, "cells": 127, "mean_from_the_stack_with_no_layer": -0.569}, "r2SCAN": {"vacuum_step_hafnia_less_silica_eV": -0.456, "slab_gap_eV": 3.221, "highest_filled_state_shares": {"O": 0.87, "Si": 0.0, "Hf": 0.02, "Th": 0.09, "Po": 0.02}, "lowest_empty_state_shares": {"O": 0.48, "Si": 0.03, "Hf": 0.01, "Th": 0.02, "Po": 0.46}, "threshold_shift_V": -1.929, "largest_force_left_eV_per_angstrom": 0.102, "dopants": {"Po": {"effective_coordination_number": 3.86, "oxygen_bond_angstrom": 2.093, "share_of_its_oxygens_on_Si": 0.44, "share_of_its_oxygens_on_Hf": 0.44}, "Th": {"effective_coordination_number": 4.87, "oxygen_bond_angstrom": 2.273, "share_of_its_oxygens_on_Si": 0.2, "share_of_its_oxygens_on_Hf": 0.6}}, "Si_O_Si_bridges": 44, "oxygens_on_one_Si": 9, "O_O_bonds": 0}, "structure_from_the_learned_potentials": {"cell_angstrom": [10.5, 10.5, 30.0], "elements": "O Si Si Si O O O Si O O O Si Si O Si O Si Si Si O Si O O Si O O O Si Si O O O O O Si O O Si O O Si O O O O Si O O Si O O O O Si O Si O O O Si Si O O Si O O O O O O O O Hf O O Hf O O O O Hf O O Hf Hf O Hf O O O Hf O Hf O O O O O Hf O Hf O O O Hf O O Hf O O Hf Hf O O Hf O O O O Hf Hf O O O O Hf O Hf O O Hf O O O Hf O O O Hf O Hf O O Hf Th O O O O Th O Po O Po O O O Po O O O O O Th O Po O Th", "tags": "111000111110010001101110010110011100010110000011001010110000011100100001212122111212211222111112212121112212111121222211221111222212112222221121111111111111111111111111", "positions_angstrom": [[0.509, 2.301, 17.266], [4.024, 2.737, 11.32], [6.766, 6.876, 9.155], [1.159, 3.825, 6.102], [6.919, 7.622, 6.118], [6.469, 1.469, 6.339], [9.89, 4.396, 10.085], [1.766, 3.682, 13.22], [7.472, 10.199, 13.86], [9.957, 10.043, 12.749], [3.555, 9.272, 11.427], [8.874, 3.632, 6.428], [10.361, 4.846, 8.603], [5.454, 8.429, 12.707], [3.841, 4.795, 5.906], [1.033, 4.197, 7.689], [7.846, 0.888, 7.017], [8.236, 1.332, 10.012], [4.233, 10.188, 10.281], [4.77, 3.497, 5.507], [8.233, 4.338, 10.38], [2.649, 2.807, 12.166], [4.915, 5.679, 14.787], [8.081, 8.376, 7.002], [1.217, 0.791, 8.339], [8.106, 4.752, 11.928], [1.856, 8.238, 7.52], [3.364, 6.151, 14.412], [0.419, 0.053, 9.501], [8.982, 2.022, 6.721], [10.392, 9.069, 8.971], [7.722, 2.87, 10.014], [6.094, 7.176, 10.573], [5.248, 3.104, 12.338], [2.26, 1.358, 7.236], [3.602, 4.779, 7.505], [3.718, 9.927, 8.729], [8.362, 10.074, 12.508], [2.317, 4.683, 5.314], [9.821, 1.163, 9.9], [3.612, 8.889, 13.075], [7.567, 8.204, 8.561], [1.594, 2.268, 6.087], [10.159, 4.002, 5.476], [4.715, 6.122, 5.584], [6.066, 3.047, 6.39], [2.672, 6.534, 15.806], [4.174, 1.264, 10.672], [0.318, 7.854, 7.995], [0.245, 6.421, 8.769], [1.273, 10.403, 10.851], [8.157, 9.908, 6.46], [2.048, 9.595, 13.333], [4.162, 3.597, 8.447], [7.864, 0.726, 11.465], [6.29, 8.561, 11.353], [7.372, 3.883, 5.866], [3.384, 2.216, 8.048], [7.768, 0.681, 8.602], [3.17, 9.232, 7.353], [5.41, 7.195, 6.594], [4.045, 3.796, 10.048], [7.627, 5.559, 9.499], [0.922, 9.507, 12.175], [5.585, 6.609, 8.109], [2.811, 0.039, 6.46], [4.304, 9.561, 14.444], [9.612, 7.793, 6.874], [8.996, 4.578, 7.75], [4.389, 8.449, 6.662], [5.712, 3.369, 7.962], [5.814, 9.764, 10.376], [4.256, 0.072, 24.258], [7.131, 3.813, 18.997], [5.728, 0.073, 22.873], [3.28, 0.046, 20.483], [2.963, 8.829, 24.63], [8.248, 7.071, 22.678], [7.05, 1.75, 20.812], [7.182, 8.837, 21.144], [0.534, 1.868, 19.366], [8.252, 3.572, 22.68], [9.67, 8.849, 20.69], [4.256, 3.572, 24.26], [6.84, 5.325, 23.164], [1.924, 3.664, 19.105], [0.461, 5.394, 19.384], [5.723, 7.073, 22.871], [0.157, 1.822, 24.681], [0.156, 8.824, 24.683], [5.898, 1.978, 19.13], [9.592, 1.846, 20.831], [8.475, 3.614, 20.578], [7.41, 9.71, 18.848], [1.806, 5.357, 21.006], [3.003, 0.073, 22.672], [5.404, 8.821, 24.686], [4.356, 8.684, 20.198], [9.508, 3.572, 24.261], [6.801, 7.032, 19.096], [1.59, 5.327, 23.159], [9.795, 3.602, 18.992], [1.679, 7.163, 19.106], [4.126, 6.262, 18.594], [1.593, 1.824, 23.157], [0.472, 7.076, 22.868], [7.369, 1.561, 17.767], [6.843, 1.822, 23.166], [1.848, 1.852, 21.002], [1.96, 8.854, 21.008], [8.584, 10.189, 17.066], [8.326, 7.16, 20.526], [5.728, 3.573, 22.874], [7.061, 5.343, 21.062], [1.592, 8.825, 23.156], [0.477, 0.074, 22.867], [0.155, 5.324, 24.683], [5.401, 5.324, 24.686], [9.525, 5.367, 20.828], [3.258, 3.53, 20.611], [9.506, 7.073, 24.26], [8.254, 0.066, 22.68], [4.374, 5.277, 20.925], [6.327, 10.025, 16.494], [4.608, 3.591, 18.803], [8.413, 10.49, 20.572], [3.001, 3.575, 22.676], [9.511, 0.07, 24.26], [8.214, 5.325, 24.634], [8.217, 1.825, 24.635], [0.545, 8.892, 19.216], [2.961, 5.329, 24.63], [10.479, 9.062, 17.261], [9.687, 0.274, 18.901], [6.842, 8.823, 23.164], [2.996, 7.082, 22.674], [0.476, 3.575, 22.868], [2.964, 1.826, 24.629], [4.253, 7.075, 24.259], [5.405, 1.822, 24.686], [3.15, 7.007, 20.483], [1.809, 0.117, 19.079], [8.214, 8.822, 24.636], [5.751, 5.321, 19.45], [8.618, 3.15, 16.749], [7.895, 8.656, 11.763], [0.829, 5.26, 17.34], [8.607, 5.234, 16.409], [4.362, 1.834, 20.681], [10.025, 6.955, 16.312], [2.933, 2.586, 16.198], [6.252, 4.488, 13.536], [0.907, 2.723, 14.25], [5.606, 8.845, 18.394], [0.732, 8.005, 11.642], [9.667, 7.011, 18.883], [8.278, 8.45, 16.046], [6.288, 8.815, 14.846], [0.739, 4.605, 12.439], [6.935, 3.293, 14.912], [2.758, 4.668, 14.041], [3.252, 7.266, 13.265], [9.891, 6.787, 14.107], [2.96, 4.642, 17.11], [9.336, 1.061, 15.863], [1.381, 1.354, 15.719], [4.793, 0.248, 18.851], [9.991, 6.325, 12.106]]}, "structure_after_r2SCAN": {"cell_angstrom": [10.5, 10.5, 30.0], "elements": "O Si Si Si O O O Si O O O Si Si O Si O Si Si Si O Si O O Si O O O Si Si O O O O O Si O O Si O O Si O O O O Si O O Si O O O O Si O Si O O O Si Si O O Si O O O O O O O O Hf O O Hf O O O O Hf O O Hf Hf O Hf O O O Hf O Hf O O O O O Hf O Hf O O O Hf O O Hf O O Hf Hf O O Hf O O O O Hf Hf O O O O Hf O Hf O O Hf O O O Hf O O O Hf O Hf O O Hf Th O O O O Th O Po O Po O O O Po O O O O O Th O Po O Th", "tags": "111000111110010001101110010110011100010110000011001010110000011100100001212122111212211222111112212121112212111121222211221111222212112222221121111111111111111111111111", "positions_angstrom": [[0.417, 2.75, 17.236], [3.984, 2.77, 11.316], [6.762, 6.891, 9.163], [1.159, 3.825, 6.102], [6.919, 7.622, 6.118], [6.469, 1.469, 6.339], [9.9, 4.4, 10.087], [1.777, 3.822, 13.172], [7.426, 10.346, 13.834], [9.924, 10.161, 12.758], [3.538, 9.325, 11.413], [8.874, 3.632, 6.428], [10.361, 4.846, 8.603], [5.447, 8.483, 12.718], [3.841, 4.795, 5.906], [1.033, 4.197, 7.689], [7.846, 0.888, 7.017], [8.234, 1.366, 9.988], [4.226, 10.225, 10.271], [4.77, 3.497, 5.507], [8.25, 4.349, 10.368], [2.566, 2.892, 12.088], [5.016, 5.893, 14.654], [8.081, 8.376, 7.002], [1.217, 0.791, 8.339], [8.096, 4.734, 11.92], [1.856, 8.238, 7.52], [3.432, 6.237, 14.348], [0.408, 0.063, 9.496], [8.982, 2.022, 6.721], [10.392, 9.069, 8.971], [7.724, 2.904, 9.955], [6.117, 7.209, 10.592], [5.184, 3.117, 12.361], [2.26, 1.358, 7.236], [3.602, 4.779, 7.505], [3.718, 9.927, 8.729], [8.33, 10.171, 12.507], [2.317, 4.683, 5.314], [9.815, 1.183, 9.877], [3.579, 8.982, 13.056], [7.567, 8.204, 8.561], [1.594, 2.268, 6.087], [10.159, 4.002, 5.476], [4.715, 6.122, 5.584], [6.066, 3.047, 6.39], [2.699, 6.581, 15.727], [4.143, 1.298, 10.658], [0.318, 7.854, 7.995], [0.245, 6.421, 8.769], [1.253, 10.45, 10.85], [8.157, 9.908, 6.46], [2.015, 9.689, 13.318], [4.162, 3.597, 8.447], [7.84, 0.8, 11.443], [6.276, 8.607, 11.37], [7.372, 3.883, 5.866], [3.384, 2.216, 8.048], [7.768, 0.681, 8.602], [3.17, 9.232, 7.353], [5.41, 7.195, 6.594], [4.046, 3.824, 10.038], [7.65, 5.595, 9.51], [0.878, 9.592, 12.186], [5.585, 6.609, 8.109], [2.811, 0.039, 6.46], [4.256, 9.723, 14.385], [9.612, 7.793, 6.874], [8.996, 4.578, 7.75], [4.389, 8.449, 6.662], [5.712, 3.369, 7.962], [5.804, 9.792, 10.367], [4.101, 0.492, 24.226], [6.953, 4.206, 18.965], [5.573, 0.493, 22.841], [3.119, 0.472, 20.452], [2.808, 9.249, 24.598], [8.093, 7.491, 22.646], [6.9, 2.154, 20.752], [7.015, 9.251, 21.1], [0.37, 2.279, 19.362], [8.096, 3.992, 22.648], [9.508, 9.264, 20.642], [4.101, 3.992, 24.228], [6.685, 5.745, 23.132], [1.739, 4.068, 19.124], [0.29, 5.815, 19.372], [5.568, 7.493, 22.839], [0.002, 2.242, 24.649], [0.001, 9.243, 24.651], [5.731, 2.383, 19.083], [9.445, 2.262, 20.826], [8.301, 4.025, 20.55], [7.245, 10.145, 18.831], [1.657, 5.781, 20.97], [2.848, 0.493, 22.64], [5.249, 9.241, 24.654], [4.214, 9.112, 20.205], [9.353, 3.992, 24.229], [6.638, 7.448, 19.062], [1.434, 5.746, 23.127], [9.626, 3.999, 18.98], [1.499, 7.58, 19.08], [3.961, 6.704, 18.619], [1.438, 2.244, 23.125], [0.317, 7.495, 22.836], [7.196, 1.962, 17.686], [6.688, 2.242, 23.134], [1.707, 2.251, 20.97], [1.8, 9.292, 20.956], [8.416, 10.598, 17.053], [8.161, 7.573, 20.492], [5.573, 3.993, 22.842], [6.9, 5.756, 21.017], [1.437, 9.245, 23.124], [0.322, 0.494, 22.835], [-0.001, 5.744, 24.651], [5.246, 5.744, 24.654], [9.366, 5.779, 20.804], [3.116, 3.947, 20.606], [9.351, 7.493, 24.228], [8.099, 0.486, 22.648], [4.233, 5.678, 20.91], [6.162, 10.353, 16.429], [4.426, 3.998, 18.744], [8.252, 10.901, 20.549], [2.846, 3.995, 22.644], [9.356, 0.49, 24.228], [8.059, 5.745, 24.602], [8.062, 2.245, 24.603], [0.397, 9.312, 19.182], [2.806, 5.748, 24.598], [10.351, 9.466, 17.219], [9.526, 0.705, 18.863], [6.686, 9.243, 23.132], [2.841, 7.502, 22.642], [0.32, 3.995, 22.836], [2.809, 2.245, 24.597], [4.098, 7.494, 24.227], [5.249, 2.242, 24.654], [2.994, 7.421, 20.437], [1.661, 0.545, 19.023], [8.059, 9.242, 24.604], [5.582, 5.735, 19.409], [8.483, 3.557, 16.747], [7.884, 8.737, 11.773], [0.631, 5.64, 17.315], [8.359, 5.66, 16.515], [4.226, 2.265, 20.659], [9.796, 7.319, 16.331], [2.848, 2.727, 16.22], [6.194, 4.623, 13.388], [0.894, 2.924, 14.228], [5.451, 9.254, 18.424], [0.651, 8.092, 11.668], [9.493, 7.42, 18.848], [8.113, 8.794, 16.121], [6.214, 9.055, 14.88], [0.77, 4.834, 12.468], [6.993, 3.594, 14.81], [2.901, 4.735, 13.924], [3.216, 7.37, 13.232], [9.552, 6.969, 14.095], [2.695, 4.792, 17.109], [9.256, 1.427, 15.861], [1.206, 1.622, 15.78], [4.622, 0.662, 18.815], [9.879, 6.44, 12.134]]}, "run_times": ["melt and quench of 2 cells with the learned potential PET-MAD, 64 runs (168 atoms): 4,283 to 6,099 s each on 4 vCPUs (AMD EPYC).", "r²SCAN relaxation, 128 runs (168 atoms): 510 to 3,477 s each on 16 vCPUs (AMD EPYC, Intel Xeon).", "HSE06 single point, 4 runs (168 atoms): 760 to 1,526 s each on 16 vCPUs (AMD EPYC, Intel Xeon)."]}